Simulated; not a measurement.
{"formula": "Th2H2TeS2", "space_group": "R-3m", "property": "refractive index and optical absorption", "method": {"name": "r²SCAN with spin–orbit coupling, by independent particles, with the shift that would give HSE06's gap without the coupling, and without excitons, local fields or phonons", "program": "dft", "known_error": "In our tests it missed 15 measured gaps of compounds of Tl, Pb or Bi by 0.4 eV on average, mostly too low, and eight refractive indices were 4% too high."}, "notes": ["Each transition is smeared by 0.1 eV, which limits how well an onset is placed.", "Local fields would lower the index and the absorption most for light polarised perpendicular to its layers. In our tests on four layered semiconductors, that index less the one within the layers was 0.2 to 0.6 too high, so a large birefringence may be half the real one, and a small one many times too small or of the wrong sign.", "The onsets share the error of HSE06's gap. In our tests on 150 semiconductors to which it gave 1 to 4 eV, HSE06 missed the measured gap by 0.3 eV on average, and was up to about 1 eV too narrow in ionic ones.", "The remaining notes are on the crystal's structure and ground state.", "The gap in r²SCAN+rVV10 is typically 20 to 30% too narrow, by our tests.", "With spin–orbit coupling a gap in r²SCAN+rVV10 is usually too narrow, so it needn't be nearer the real one than the gap without."], "structure": {"cell": {"a": 4.079, "c": 31.598}, "sites": [["Th", "6c", 0, 0, 0.2595], ["H", "6c", 0, 0, 0.3995], ["Te", "3a", 0, 0, 0], ["S", "6c", 0, 0, 0.1202]], "relaxed_in": "r²SCAN+rVV10", "starting_structure": "a calculated one from the Alexandria database"}, "values": {"refractive_index_at_long_wavelengths": 2.73, "electronic_permittivity": 7.43, "refractive_index_at_589_nm": 2.95, "refractive_index_at_589_nm_by_polarisation": {"across c": 2.96, "along c": 2.92}, "birefringence_at_long_wavelengths": 0.048, "birefringence_at_589_nm": 0.031, "abbe_number": 9.8, "onset_of_direct_absorption_at_1_per_μm_eV": 3.16, "onset_above_band_gap_eV": 0.0, "onset_of_direct_absorption_at_10_per_μm_eV": 3.48, "direct_absorption_at_589_nm_per_μm": 0, "efficiency_of_an_ideal_solar_cell_0.5_μm_thick_by_direct_absorption_percent": 3.0}, "ground_state": {"method": "r²SCAN+rVV10", "program": "dft", "energy_above_hull_meV_per_atom": 47, "magnetic_order": "none"}, "notes_on_the_results": {"notes": ["Every transition is moved up by 0.39 eV, which without the coupling would make the least direct gap 3.47 eV, as in HSE06. The coupling narrows r²SCAN's least direct gap by 0.31 eV, to 2.77 eV, which the shift makes 3.16 eV. The band gap is taken as 3.16 eV too, since the change in r²SCAN's would leave the one in HSE06 at 3.21 eV, above that direct gap.", "Some polarisation reaches 1 per μm at 3.16 eV, and at 3.27 eV all of them do, a spread of 0.11 eV. By axis, it is first reached at 3.27 eV across c and 3.16 eV along c.", "Up to 10 eV, the mean ε₂, smoothed by 0.1 eV, has peaks of 13 at 4.6 eV and 6.6 at 8.1 eV.", "Sunlight (AM1.5G) offers 1.2 mA/cm² above the band gap of 3.16 eV, of which a film 500 nm thick on a mirror, with no reflection at its front, absorbs 1.1. With only the radiative loss of a perfect absorber with that gap, a film's efficiency would be 3.0%.", "Without the coupling, by the same functional and shift, absorption would reach 1 per μm at 3.47 eV, which is 0.06 eV above its band gap of 3.41 eV; the index at 589 nm would be 2.94; the Abbe number would be 10.3; a film's efficiency would be 1.4%."]}, "run_times": {"this_property": ["r²SCAN single point, 2 runs (7 atoms): 6 s (100 k-points) and 7 s (338 k-points) on 4 vCPUs (Intel Xeon).", "r²SCAN single point with band energies, 3 runs (7 atoms, 100 k-points): from 6 s (bands at 15 k-points) to 9 s (bands at 60 k-points) on 4 vCPUs (Intel Xeon), summing to 22 s.", "HSE06 single point with band energies (7 atoms, 100 k-points, bands at 5 k-points): 25 s on 16 vCPUs (Intel Xeon).", "r²SCAN+SOC single point with band energies (7 atoms, 100 k-points, with a search for the band edges over many further k-points): 8 s on 16 vCPUs (Intel Xeon).", "r²SCAN+SOC single point with independent-particle optics (7 atoms, 98 k-points, 12,250-point k-mesh for the optics, 162 bands): 4.0 min on 16 vCPUs (AMD EPYC).", "r²SCAN single point with independent-particle optics (7 atoms, 98 k-points, 12,250-point k-mesh for the optics, 81 bands): 50 s on 16 vCPUs (Intel Xeon).", "r²SCAN single point with independent-particle optics (7 atoms, 121 k-points, 81 bands, k·p interpolation between the k-points): 23 s on 4 vCPUs (Intel Xeon).", "Together these used 89 vCPU-minutes."]}}